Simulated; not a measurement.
{"formula": "Zr2RhIr3Si4", "space_group": "P-4m2", "property": "relaxed structure and formation energy", "method": {"name": "r²SCAN", "program": "dft", "known_error": "On alloys and other crystals with few anions or none in our tests, it missed measured formation enthalpies by 0.05 eV per atom and volumes by 1.5% on average. Its competing phases and elements may have used any of our builds. Put on one zero, their energies agreed within 0.13 meV per atom in nine of ten, but about one magnetic run in fifty ended in another state."}, "notes": ["A learned potential took the relaxation's first steps, and DFT finished it. No distortion of lower symmetry was looked for, except any that an order of spins or orbitals brings, so the crystal may be unstable against one.", "The values with spin–orbit coupling rest on a further run, with no atom moved. All the others leave it out.", "The hull is built from a list of measured and predicted phases of these elements, in the same method. Most of those were relaxed by a learned potential and then loosely by DFT, which in a few left the potential's cell as it was.", "In our tests the cohesive energies of 22 transition metals missed by 0.4 eV per atom on average, and a compound carries its elements' errors in proportion.", "The states at the Fermi level are averaged over about 0.1 eV.", "A label such as Ir1 counts that element's sites, in the structure's order.", "The formation energy is relative to ω-Zr (lower in r²SCAN than its usual form), fcc Rh, fcc Ir and diamond Si.", "Our list of phases has no other structure of this formula, so none was compared."], "values": {"formation_energy_eV_per_atom": -1.012, "energy_above_hull_meV_per_atom": 26, "cohesive_energy_eV_per_atom": 6.7, "band_gap_eV": 0.0, "states_at_fermi_level_per_eV_per_atom": 0.5, "unenhanced_sommerfeld_coefficient_mJ_per_K2_per_mol_of_atoms": 1.19, "density_g_per_cm3": 10.32, "volume_Å3_per_atom": 15.68, "magnetic_order": "none", "formation_energy_with_spin_orbit_eV_per_atom": -1.004, "band_gap_with_spin_orbit_eV": 0.0, "states_at_fermi_level_with_spin_orbit_per_eV_per_atom": 0.5, "dimensions_of_bonding": 3, "is_polar": false, "nearest_neighbours_Å": {"Ir–Si": 2.3, "Rh–Si": 2.39, "Zr–Ir": 3.06}, "neighbours": {"Zr": "6 Ir (4 at 3.06 and 2 at 3.18 Å), 8 Si (4 at 3.07 and 4 at 3.12 Å) and 2 Rh at 3.18 Å", "Rh": "4 Si at 2.39 Å, 4 Ir at 2.84 Å and 4 Zr at 3.18 Å [distorted cuboctahedron]", "Ir1": "4 Si at 2.39 Å, 4 Rh at 2.84 Å and 4 Zr at 3.18 Å [distorted cuboctahedron]", "Ir2": "5 Si (1 at 2.30 and 4 at 2.37 Å) and 4 Zr at 3.06 Å", "Si1 and Si2": "4 Ir at 2.37 Å, 4 Si at 2.84 Å and 4 Zr at 3.12 Å", "Si3": "3 Ir (1 at 2.30 and 2 at 2.39 Å), 2 Rh at 2.39 Å and 4 Zr at 3.07 Å"}, "shortest_distances_of_other_pairs_Å": {"Ir–Ir": 3.79}, "lowest_mixture_of_other_formulas": [{"formula": "ZrIrSi", "space_group": "Pnma", "share_of_atoms": 0.429, "formation_energy_eV_per_atom": -1.2, "structure_is_from": "the Materials Project"}, {"formula": "Zr4Ir7Si6", "space_group": "Im-3m", "share_of_atoms": 0.243, "formation_energy_eV_per_atom": -1.078, "structure_is_from": "Alexandria"}, {"formula": "RhSi", "space_group": "Pnma", "share_of_atoms": 0.2, "formation_energy_eV_per_atom": -0.846, "structure_is_from": "the Materials Project"}, {"formula": "Ir4Si5", "space_group": "P2_1/m", "share_of_atoms": 0.129, "formation_energy_eV_per_atom": -0.716, "structure_is_from": "the Materials Project"}], "energy_above_that_mixture_meV_per_atom": 26}, "structure": {"cell": {"a": 4.02, "c": 9.703}, "sites": [["Zr", "2g", 0, 0.5, 0.2535], ["Rh", "1a", 0, 0, 0], ["Ir", "1b", 0.5, 0.5, 0], ["Ir", "2g", 0, 0.5, 0.6295], ["Si", "1c", 0.5, 0.5, 0.5], ["Si", "1d", 0, 0, 0.5], ["Si", "2g", 0, 0.5, 0.8669]], "relaxed_in": "r²SCAN", "before_relaxation": {"source": "a calculated one from the Alexandria database", "space_group": "P-4m2", "cell": {"a": 4.044, "c": 9.766}, "sites": [["Zr", "2g", 0, 0.5, 0.2518], ["Rh", "1a", 0, 0, 0], ["Ir", "1b", 0.5, 0.5, 0], ["Ir", "2g", 0, 0.5, 0.629], ["Si", "1c", 0.5, 0.5, 0.5], ["Si", "1d", 0, 0, 0.5], ["Si", "2g", 0, 0.5, 0.8662]]}}, "notes_on_the_results": {"notes": ["No lower state came from starting with parallel or opposed spins."]}, "run_times": {"relaxation_and_ground_state": ["The learned potential PET-MAD, first guess at the structure, which DFT may not use (10 atoms): 11 s on 4 vCPUs (Intel Xeon).", "r²SCAN single point, 10 runs: from 10 s (10 atoms, 196 k-points, light settings) to 53 s (20 atoms, 98 k-points, spin-polarised, light settings) on 4 vCPUs (AMD EPYC), summing to 4.0 min.", "r²SCAN single point, 2 runs (20 atoms, 108 k-points, spin-polarised, light settings): 20 to 21 s each on 16 vCPUs (AMD EPYC).", "r²SCAN relaxation (10 atoms, 256 k-points, 6 steps): 30 s on 4 vCPUs (AMD EPYC).", "r²SCAN single point with band energies (10 atoms, 294 k-points, bands at 148 k-points): 10 s on 16 vCPUs (AMD EPYC).", "r²SCAN single point with density of states (10 atoms, 147 k-points, 1,176-point k-mesh for the density of states): 17 s on 4 vCPUs (AMD EPYC).", "r²SCAN+SOC single point with density of states (10 atoms, 147 k-points, 1,176-point k-mesh for the density of states): 26 s on 16 vCPUs (AMD EPYC).", "Together these used 40 vCPU-minutes."]}}